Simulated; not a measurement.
{"formula": "ZrSe3", "space_group": "P2_1/m", "property": "relaxed structure and ground state", "method": {"name": "SCAN", "program": "VASP 6.6.1", "in_general": "The crystal is relaxed with density functional theory in VASP, a plane-wave PAW code, using SCAN, a meta-GGA functional, with spin. DFT starts from a learned potential's guess (PET-MAD or PET-OMat) where that lies near the starting structure, and from the starting structure too where the guess goes far. A few collinear magnetic orders are tried wherever a moment survives, and the relaxation keeps the starting symmetry unless such an order lowers it. All this is at 0 K, for perfectly ordered crystals, without zero-point energy, spin–orbit coupling, a Hubbard U or long-range dispersion forces. VASP gives the energies, forces and stresses, and our own optimiser moves the atoms and the cell, with the stress corrected for the finite cutoff."}, "structure": {"cell": {"a": 5.451, "b": 3.774, "c": 9.695, "beta": 97.73}, "sites": [["Zr", "2e", 0.2131, 0.25, 0.3459], ["Se", "2e", 0.0454, 0.25, 0.8216], ["Se", "2e", 0.614, 0.25, 0.8251], ["Se", "2e", 0.7369, 0.25, 0.4473]], "relaxed_in": "SCAN", "starting_structure": "a measured one from the Crystallography Open Database", "before_relaxation": {"space_group": "P2_1/m", "cell": {"a": 5.41, "b": 3.77, "c": 9.45, "beta": 97.5}, "sites": [["Zr", "2e", 0.215, 0.25, 0.343], ["Se", "2e", 0.045, 0.25, 0.825], ["Se", "2e", 0.612, 0.25, 0.831], ["Se", "2e", 0.736, 0.25, 0.447]]}}, "values": {"volume_Å3_per_atom": 24.7, "density_g_per_cm3": 5.51, "formation_energy_eV_per_atom": -1.211, "band_gap_eV": 0.68, "least_direct_gap_eV": 1.01, "magnetic_order": "none"}, "measured": ["Measured at an unlisted temperature: a = 5.410 Å, b = 3.770 Å, c = 9.450 Å and β = 97.50° (Naturwissenschaften 45, 416, 1958; COD 1538873). The relaxed volume is 3.4% larger. In the measured cell, the relaxed fractional coordinates put every atom within 0.06 Å of its measured place."], "notes_on_the_results": {"notes": ["Relaxed ZrSe₃: space group P2_1/m, 8 atoms in the primitive cell, 24.70 Å³ per atom, 5.51 g/cm³", "Neighbours: Zr has 8 Se at 2.74 to 2.90 Å. Se1 has 1 Se at 2.36 Å and 2 Zr at 2.75 Å. Se2 has 1 Se at 2.36 Å and 2 Zr at 2.76 Å. Se3 has 4 Zr (2 at 2.74, 1 at 2.89 and 1 at 2.90 Å). The shortest Zr–Zr distance is 3.77 Å.", "The strongest bonds, judged by their lengths, form layers, and the shortest contact between those is Se–Se at 4.03 Å.", "Formation energy: −1.211 eV per atom, from ω-Zr (space group P6/mmm; SCAN puts this form 15 meV per atom lower than hcp Zr) and trigonal Se (space group P3_121).", "Magnetism: no moments survive from a start with parallel spins.", "Band gap (SCAN): 0.68 eV, indirect, from Γ to the zone-boundary point k = (0.5, 0, 0). The least direct gap is 1.01 eV, at the zone-boundary point k = (0, 0, 0.5). Here k is in the reciprocal axes of the conventional cell."]}, "run_times": {"this_calculation": ["VASP, SCAN single point, 2 runs (8 atoms): 3.8 min (128 k-points) and 38 min (24 k-points, spin-polarised, light settings) on 4 vCPUs (Intel Xeon).", "The learned potential PET-OMat, finite-difference Hessian to precondition DFT's relaxation, 2 runs (8 atoms): 11 to 13 s each on 4 vCPUs.", "VASP, SCAN relaxation, 2 runs (8 atoms): 3.4 min (48 k-points, 6 steps) and 4.3 min (120 k-points, 4 steps) on 16 vCPUs (AMD EPYC).", "VASP, SCAN single point with band energies (8 atoms, 120 k-points, bands at 298 k-points): 7.3 min on 16 vCPUs (AMD EPYC).", "Together these used 6.8 vCPU-hours."]}}